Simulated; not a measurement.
{"formula": "Cr2OSe", "space_group": "P2_1/m", "property": "magnetic ordering temperature, exchange couplings and magnons", "method": {"name": "r²SCAN fit to collinear orders' energies, with a classical Monte Carlo", "program": "The DFT code and UppASD 6.0.2", "known_error": "On insulators in our tests, it came within a quarter of the measured ordering temperature for 8 of 17, and was mostly too high."}, "notes": ["These values belong to the calculated collinear order, which may well not be the real one, and another order would have others.", "The couplings are from the energies of collinear orders, with the relaxed crystal held. 26 runs were made, in cells of up to 32 atoms. The k-meshes have 40 to 80 points.", "The model leaves out anisotropy, which can hold a collinear order against a small gain.", "The Curie–Weiss temperature is much rougher than an ordering temperature, and can have the wrong sign where couplings compete.", "A coupling's neighbours are the number of such pairs that an atom of its first site has, on average.", "With the same couplings, quantum spins S would have mean-field and Curie–Weiss temperatures (S + 1)/S times as large as these classical ones.", "For Cr, Mn, Fe and Ni, r²SCAN's couplings are about 1.2 to 2.2 times too strong (judging by Alaei et al., arXiv:2504.15764). Classical spins order too low, which partly hides that in the temperature.", "An element's sites are numbered as they come in the structure.", "The remaining notes are on the crystal's structure and ground state.", "r²SCAN can choose the wrong magnetic order, or give one to a crystal that really has none.", "r²SCAN puts the magnetic metals Cr, Fe and Co too low in energy beside many of their compounds, so this crystal's energy above the hull may be too high."], "caution": "Some of these results are doubtful; see the notes after them.", "values": {"neel_temperature_K": null, "mean_field_temperature_K": null, "curie_weiss_temperature_K": -370, "model_keeps_the_order": false, "magnon_bandwidth_meV": null, "mean_spins_with_what_they_induce_μB": {"Cr1": 4.0, "Cr2": 4.0}, "chief_couplings": [{"pair": "Cr1–Cr1", "distance_Å": 3.1, "neighbours": 2, "spins": "parallel", "J_meV": -9.5}, {"pair": "Cr1–Cr1", "distance_Å": 3.35, "neighbours": 2, "spins": "opposed", "J_meV": -33.9}, {"pair": "Cr1–Cr1", "distance_Å": 4.57, "neighbours": 4, "spins": "opposed", "J_meV": -2.3}, {"pair": "Cr1–Cr2", "distance_Å": 3.32, "neighbours": 2, "spins": "opposed", "J_meV": -10.5}, {"pair": "Cr1–Cr2", "distance_Å": 3.32, "neighbours": 2, "spins": "parallel", "J_meV": -4.1}, {"pair": "Cr1–Cr2", "distance_Å": 4.96, "neighbours": 2, "spins": "parallel", "J_meV": 5.8}, {"pair": "Cr1–Cr2", "distance_Å": 5.2, "neighbours": 2, "spins": "parallel", "J_meV": 14.4}, {"pair": "Cr1–Cr2", "distance_Å": 5.5, "neighbours": 2, "spins": "opposed", "J_meV": -5.2}, {"pair": "Cr1–Cr2", "distance_Å": 5.5, "neighbours": 2, "spins": "parallel", "J_meV": 4.7}, {"pair": "Cr1–Cr2", "distance_Å": 5.78, "neighbours": 2, "spins": "parallel", "J_meV": -2.6}, {"pair": "Cr2–Cr2", "distance_Å": 3.35, "neighbours": 2, "spins": "opposed", "J_meV": -3.3}, {"pair": "Cr2–Cr2", "distance_Å": 3.6, "neighbours": 2, "spins": "parallel", "J_meV": -25.4}, {"pair": "Cr2–Cr2", "distance_Å": 3.77, "neighbours": 2, "spins": "opposed", "J_meV": -14.6}, {"pair": "Cr2–Cr2", "distance_Å": 6.2, "neighbours": 2, "spins": "parallel", "J_meV": -8.9}]}, "structure": {"cell": {"a": 3.355, "b": 6.203, "c": 6.087, "beta": 104.39}, "sites": [["Cr", "2a", 0, 0, 0], ["Cr", "2e", 0.3191, 0.25, 0.5908], ["O", "2e", 0.9178, 0.25, 0.7922], ["Se", "2e", 0.6737, 0.25, 0.2616]], "relaxed_in": "r²SCAN", "starting_structure": "a calculated one from the Open Quantum Materials Database"}, "ground_state": {"method": "r²SCAN", "program": "dft", "energy_above_hull_meV_per_atom": 166, "magnetic_order": "antiferromagnetic"}, "notes_on_the_results": {"notes": ["They are fitted to E = −Σ J e·e over pairs of unit vectors, so a positive J favours parallel spins. There are 16 couplings, out to 6.2 Å, which take in those of longer bonds. Of the couplings, 2 are too small to tell from none, and taken as none. The fit has no separate term for 9 bonds within that reach, the shortest at 5.80 Å, so their couplings are either missing or taken in by others. The fit misses the energies by 0.96 meV per spin, where those energies span 93 meV per spin. So large a misfit could hide weak couplings that matter, so the results are rough.", "All of one atom's couplings add up to: Cr1 +126, Cr2 +35.0 meV. In such a sum each counts as positive where it favours this order. In the model, parallel spins lie 88 meV per spin above this order, with the structure held.", "Cooled in UppASD, the model ends in a spiral or canted state, 5.3 meV per spin below this order. That gain is 11.7% of the cooled state's energy. In that state the Cr1–Cr1 pairs at 3.35 Å that are opposed in this order have a mean cosine of −0.78, and the Cr2–Cr2 pairs at 3.60 Å that are parallel in this order have a mean cosine of −0.41.", "In a classical Monte Carlo (UppASD) the cooled state orders at 188 K, against 365 K in mean field. Since that state isn't the collinear order that was calculated, neither of its temperatures is given as a value.", "The remaining notes are on the crystal's structure and ground state.", "The crystal's relaxation began in space group Cmcm with 8 atoms in the primitive cell, and didn't keep that symmetry.", "Without a U, the gap in r²SCAN of a compound with moments on an open d shell can be several times too narrow."]}, "run_times": {"this_property": ["r²SCAN single point, 26 runs (spin-polarised): from 7 s (16 atoms, 80 k-points) to 22 s (32 atoms, 40 k-points) on 16 vCPUs (AMD EPYC), summing to 6.5 min.", "UppASD, classical Heisenberg Monte Carlo temperature scan with the model's ground state (8 spins and 88 couplings per cell, supercells of some thousands of spins): 39 s on 16 vCPUs (AMD EPYC).", "Together these used 1.9 vCPU-hours."]}}